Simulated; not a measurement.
{"formula": "RhCu3Ga3", "space_group": "P6_3/m", "property": "plasma frequency and Fermi velocity", "method": {"name": "r²SCAN", "program": "The DFT code and BoltzTraP2 26.3.1", "known_error": "In our tests on 28 metals, its plasma frequencies missed the measured ones by 13% in the median and were mostly too high, most of all in the magnets Fe and FeSn, at 1.7 and 2.6 times the measured."}, "notes": ["BoltzTraP2 interpolated the bands from 348 irreducible k-points. The sums over the Fermi surface are at 300 K, without spin–orbit coupling. The plasma frequency is Drude's, unscreened. All electrons are taken to have one mean free path λ, which isn't calculated. Correlations that make electrons heavier are left out."], "values": {"plasma_frequency_eV": 5.19, "rms_fermi_velocity_1e5_m_per_s": 6.05, "resistivity_times_mean_free_path_1e-16_ohm_m2": 12.0, "lowest_plasma_frequency_eV": 4.24, "highest_plasma_frequency_eV": 6.71, "resistivity_times_mean_free_path_along_best_axis_1e-16_ohm_m2": 7.85, "resistivity_times_mean_free_path_along_worst_axis_1e-16_ohm_m2": 16.3}, "structure": {"cell": {"a": 7.161, "c": 4.133}, "sites": [["Rh", "2c", "1/3", "2/3", 0.25], ["Cu", "6h", 0.0503, 0.2277, 0.25], ["Ga", "6h", 0.4513, 0.364, 0.25]], "relaxed_in": "r²SCAN", "starting_structure": "a calculated one from the Alexandria database"}, "ground_state": {"method": "r²SCAN", "program": "dft", "energy_above_hull_meV_per_atom": 67, "magnetic_order": "none"}, "notes_on_the_results": {"notes": ["The plasma frequency is 4.24 eV in the ab plane and 6.71 along c, with a root mean square of 5.19. On their own k-mesh, these sums have 0.37 states per eV and atom at the Fermi level.", "The resistivity times λ is 16.3 × 10⁻¹⁶ Ω m² in the ab plane and 7.85 along c, with a harmonic mean of 12.0."]}, "run_times": {"this_property": ["r²SCAN single point with band energies, 5 runs (14 atoms, 360 k-points): from 16 s (bands at 54 k-points) to 53 s (bands at 320 k-points) on 16 vCPUs (Intel Xeon), summing to 3.1 min.", "BoltzTraP2, band interpolation and Boltzmann transport, 3 runs (14 atoms): from 6 s (7 bands, 54 irreducible k-points) to 9 s (8 bands, 135 irreducible k-points) on 4 vCPUs (AMD EPYC), summing to 21 s.", "Together these used 51 vCPU-minutes."]}}